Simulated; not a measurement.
{"formula": "Ca2MgPd3Ge4", "space_group": "P-4m2", "property": "orbital make-up of the electronic states", "method": {"name": "r²SCAN, with Löwdin's projections of the states", "program": "our DFT code", "known_error": "In our tests on 61 crystals, our DFT code and VASP agreed within 0.05 eV on a centre and 1 point on a share nine times in ten, but another choice of orbitals often changes a share by 10 to 60% of itself, and typically moves a centre by 0.1 eV, or by 0.3 for an early metal's d and 0.7 for a metal's p."}, "notes": ["Our DFT code projects the states on free atoms' orbitals, made orthogonal by Löwdin's method, and our own script averages over energy, so counts and shares are approximate.", "A shell's centre is the mean energy of the middle 80% of its filled states, over all its element's atoms, and its marks are the means around their 10% and 90% points. Its count includes its share of the bonds, so a formally empty shell has one too.", "Energies are from the Fermi level, and states are counted down to −12 eV, or −17 for Ge 4s and Ge 4p. A shell may have gaps between its marks, so its centre is a mean and needn't be a level. Weight in a distant band can pull a mark far out, and the centre too.", "Densities of states are of both spins, and are converged to about 5%, except beside narrow peaks and in dips. Those at the Fermi level are averaged over about 0.1 eV, so beside a steep edge they take in its tail.", "The rest of the states lies in shells that aren't named, such as most elements' outer s, or in no orbital, as between the atoms. Most metals' empty p shells aren't projected on, so their neighbours' counts and shares take in part of that weight.", "The empty d shell of Ca is projected on for the shares, and not for the counts.", "The d shell of Ca is wide enough to take in part of the neighbours' states, so its weight at the Fermi level can be too high."], "values": {"filled_shells": {"Pd 4d": {"electrons_per_atom": 9.3, "centre_eV": -3.56, "lower_mark_eV": -5.1, "upper_mark_eV": -1.8}, "Ge 4s": {"electrons_per_atom": 1.6, "centre_eV": -8.56, "lower_mark_eV": -10.6, "upper_mark_eV": -2.6}, "Ge 4p": {"electrons_per_atom": 3.2, "centre_eV": -2.81, "lower_mark_eV": -5.7, "upper_mark_eV": -0.4}}, "states_at_the_fermi_level_per_eV_per_atom": 0.46, "mean_states_per_eV_per_atom_in_ranges_from_the_fermi_level": {"−1.5 to 0 eV": 0.52, "−0.3 to 0 eV": 0.49, "0 to 0.3 eV": 0.46, "0 to 1.5 eV": 0.34}, "shares_at_the_fermi_level_percent": {"Ge 4p": 52, "Pd 4d": 20, "Ca 3d": 14, "Ge 4s": 6, "the rest": 8}, "states_at_the_fermi_level_per_eV_per_atom_of_its_element": {"Ca 3d": 0.32, "Pd 4d": 0.3, "Ge 4s": 0.067, "Ge 4p": 0.59}}, "structure": {"cell": {"a": 4.223, "c": 10.85}, "sites": [["Ca", "2g", 0, 0.5, 0.2553], ["Mg", "1a", 0, 0, 0], ["Pd", "1b", 0.5, 0.5, 0], ["Pd", "2g", 0, 0.5, 0.6266], ["Ge", "1c", 0.5, 0.5, 0.5], ["Ge", "1d", 0, 0, 0.5], ["Ge", "2g", 0, 0.5, 0.8539]], "relaxed_in": "r²SCAN", "starting_structure": "a calculated one from the Alexandria database"}, "ground_state": {"method": "r²SCAN", "program": "our DFT code", "energy_above_hull_meV_per_atom": 68, "magnetic_order": "none"}, "notes_on_the_results": {"notes": ["Within 1.5 eV of the Fermi level the density of states, per eV and atom and averaged over about 0.1 eV, is highest (0.58) at −0.80 eV. Within 1.5 eV of the Fermi level it is lowest (0.24) at +0.90 eV."]}, "run_times": {"this_property": ["Our DFT code, r²SCAN single point with density of states, 2 runs (10 atoms, 324 k-points, 1,536-point k-mesh for the density of states): 29 to 31 s each on 16 vCPUs (AMD EPYC).", "Of these, the runs added for the analysis of the shells (methods run: r²SCAN) used 8.3 vCPU-minutes.", "Of these, the runs added for the analysis of the Fermi level (methods run: r²SCAN) used 7.7 vCPU-minutes.", "A calculation may also rest on runs that weren't added for it."]}}